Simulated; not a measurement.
{"formula": "BaV2O5(SeO3)", "space_group": "Pnma", "property": "relaxed structure and ground state", "method": {"name": "B3LYP", "program": "dft", "in_general": "The crystal is relaxed with density functional theory in a plane-wave PAW code, using B3LYP, a hybrid functional that was fitted to molecules, with a fifth of exact exchange, with spin. DFT starts from a learned potential's guess (PET-MAD or PET-OMat) where that lies near the starting structure, and from the starting structure too where the guess goes far. A few collinear magnetic orders are tried wherever a moment survives, and the relaxation keeps the starting symmetry unless such an order lowers it. All this is at 0 K, for perfectly ordered crystals, without zero-point energy, spin–orbit coupling, a Hubbard U or long-range dispersion forces. Here r²SCAN relaxes each crystal first and searches its magnetic orders. B3LYP then relaxes it again on a coarser k-mesh, and its energy is corrected to the usual mesh by the change that r²SCAN shows between the two. In HSE06, where we tested it, that leaves an error of about 2 meV per atom in an insulator, and up to 20 in a metal. Where both functionals give a crystal no moments and a gap of over 0.15 eV, and r²SCAN shows that the coarser mesh displaces its structure, that is corrected in the same way."}, "values": {"volume_Å3_per_atom": 15.07, "density_g_per_cm3": 4.1, "band_gap_eV": 3.56, "least_direct_gap_eV": 3.62, "magnetic_order": "none"}, "structure": {"cell": {"a": 14.341, "b": 5.395, "c": 9.352}, "sites": [["Ba", "4c", 0.0782, 0.25, 0.2136], ["V", "4c", 0.2886, 0.25, 0.4526], ["V", "4c", 0.3341, 0.25, 0.0392], ["Se", "4c", 0.1055, 0.25, 0.794], ["O", "4c", 0.2731, 0.25, 0.1898], ["O", "4c", 0.3057, 0.25, 0.6184], ["O", "4c", 0.444, 0.25, 0.0816], ["O", "4c", 0.4913, 0.25, 0.7317], ["O", "8d", 0.1129, 0.0029, 0.9142], ["O", "8d", 0.1975, 0.0135, 0.4333]], "relaxed_in": "B3LYP", "starting_structure": "a measured one from the Crystallography Open Database", "before_relaxation": {"space_group": "Pnma", "cell": {"a": 13.929, "b": 5.379, "c": 8.985}, "sites": [["Ba", "4c", 0.0768, 0.25, 0.1924], ["V", "4c", 0.2851, 0.25, 0.4332], ["V", "4c", 0.3419, 0.25, 0.0232], ["Se", "4c", 0.1009, 0.25, 0.779], ["O", "4c", 0.2772, 0.25, 0.18], ["O", "4c", 0.3011, 0.25, 0.6082], ["O", "4c", 0.4542, 0.25, 0.073], ["O", "4c", 0.4826, 0.25, 0.74], ["O", "8d", 0.1099, 0.0047, 0.9034], ["O", "8d", 0.1913, 0.0127, 0.4135]]}}, "measured": ["Measured at an unlisted temperature: a = 13.929 Å, b = 5.379 Å and c = 8.985 Å (Yeon et al., Inorganic Chemistry, 2011; COD 4327889). The relaxed volume is 7.5% larger. In the measured cell, the relaxed fractional coordinates put every atom within 0.20 Å of its measured place."], "notes_on_the_results": {"notes": ["Relaxed BaV₂O₅(SeO₃): space group Pnma, 48 atoms in the primitive cell, 15.07 Å³ per atom, 4.10 g/cm³", "Neighbours: Ba has 12 O at 2.71 to 3.29 Å. V1 has 5 O (1 at 1.57, 2 at 1.83 and 2 at 2.00 Å) [VO₅ square pyramid; 1 more O at 2.47 Å]. V2 has 4 O (1 at 1.63, 1 at 1.66 and 2 at 1.79 Å) [VO₄ tetrahedron, uneven bonds, angles 105 to 112°]. Se has 3 O (1 at 1.66 and 2 at 1.75 Å) [SeO₃ trigonal pyramid]. O1 and O3 have 1 V at 1.63 to 1.66 Å and 1 Ba at 2.71 to 2.80 Å. O2 has 1 V at 1.57 Å and 2 Ba at 3.29 Å. O4 has 1 Se at 1.66 Å and 2 Ba at 2.88 Å. O5 has 1 Se at 1.75 Å, 1 V at 2.00 Å (Se–O–V 133°) and 2 Ba at 3.14 and 3.29 Å. O6 has 2 V at 1.79 and 1.83 Å (133° apart) and 1 Ba at 2.96 Å. The shortest V–V distance is 3.32 Å and Ba–V 3.75 Å.", "DFT ends in this structure both from the starting structure and from a learned potential's guess. Those two relaxations were in r²SCAN, from whose result B3LYP went on.", "Formation energy: −2.326 eV per atom, from bcc Ba (space group Im-3m), bcc V (space group Im-3m), trigonal Se (space group P3_121) and O₂ molecules.", "Magnetism: no moments.", "r²SCAN had relaxed the crystal to 14.17 Å³ per atom.", "Band gap (B3LYP): 3.56 eV, indirect, from the zone-boundary point k = (0, 0.5, 0.5) to Γ. The least direct gap is 3.62 eV, at Γ. On this structure r²SCAN's gap is 2.15 eV, and its least direct gap is 2.21 eV. Here k is in the reciprocal axes of the conventional cell."]}, "run_times": {"this_calculation": ["The learned potential PET-OMat, first guess at the structure, which DFT may not use (48 atoms): 17 s on 4 vCPUs (AMD EPYC).", "r²SCAN single point, 4 runs (48 atoms): from 16 s (16 k-points, spin-polarised) to 29 s (60 k-points) on 16 vCPUs, summing to 85 s.", "r²SCAN single point (48 atoms, 8 k-points): 25 s on 4 vCPUs (AMD EPYC).", "r²SCAN relaxation, 2 runs (48 atoms): 14 s (12 k-points, 8 steps) and 44 s (16 k-points, 10 steps) on 16 vCPUs (AMD EPYC).", "B3LYP relaxation (48 atoms, 8 k-points, 11 steps): 4.4 min on 32 vCPUs (AMD EPYC).", "r²SCAN single point with band energies, 2 runs (48 atoms, 16 k-points): 24 s (bands at 15 k-points) and 36 s (bands at 37 k-points) on 16 vCPUs (Intel Xeon).", "B3LYP single point with band energies (48 atoms, 20 k-points, bands at 1 k-point): 49 s on 32 vCPUs (AMD EPYC).", "Together these used 3.7 vCPU-hours."]}}